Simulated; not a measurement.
{"formula": "KNa3Al4Se6", "space_group": "C2/m", "property": "refractive index and optical absorption", "method": {"name": "r²SCAN+rVV10 by independent particles, moved to HSE06's gap, without excitons, local fields, phonons or spin–orbit coupling", "program": "dft", "known_error": "In our tests on 54 crystals with direct gaps over 1.2 eV, it missed the refractive index measured below the gap by 3% on average, while Abbe numbers were about a quarter too high, and absorption near the edge was often only half the measured."}, "notes": ["The onsets share the error of HSE06's gap. In our tests on 150 semiconductors to which it gave 1 to 4 eV, HSE06 missed the measured gap by 0.3 eV on average, and was up to about 1 eV too narrow in ionic ones.", "Coordinates of k are in the reciprocal axes of the conventional cell.", "The remaining notes are on the crystal's structure and ground state.", "The gap in r²SCAN+rVV10 is typically 20 to 30% too narrow, by our tests."], "structure": {"cell": {"a": 6.882, "b": 11.913, "c": 8.76, "beta": 105.22}, "sites": [["K", "2a", 0, 0, 0], ["Na", "2d", 0, 0.5, 0.5], ["Na", "4h", 0, 0.158, 0.5], ["Al", "8j", 0.0499, 0.3324, 0.1518], ["Se", "4i", 0.2636, 0, 0.7299], ["Se", "8j", 0.2319, 0.323, 0.7273]], "relaxed_in": "r²SCAN+rVV10", "starting_structure": "a calculated one, made by putting other elements into a structure from the Materials Project or the Crystallography Open Database and relaxing it with the learned potential PET-OMat"}, "values": {"refractive_index_at_long_wavelengths": 2.28, "electronic_permittivity": 5.18, "refractive_index_at_589_nm": 2.42, "refractive_index_at_589_nm_by_polarisation": {"perpendicular to the ab plane": 2.39, "along a": 2.43, "along b": 2.43}, "birefringence_at_long_wavelengths": 0.054, "birefringence_at_589_nm": 0.043, "abbe_number": 11, "onset_of_direct_absorption_at_1_per_μm_eV": 2.93, "onset_above_band_gap_eV": 0.28, "onset_of_direct_absorption_at_10_per_μm_eV": 3.5, "direct_absorption_at_589_nm_per_μm": 0, "efficiency_of_an_ideal_solar_cell_0.5_μm_thick_by_direct_absorption_percent": 5.0}, "ground_state": {"method": "r²SCAN+rVV10", "program": "dft", "energy_above_hull_meV_per_atom": 14, "magnetic_order": "none"}, "notes_on_the_results": {"notes": ["Every transition is moved up by 0.30 eV, which makes the least direct gap 2.81 eV, as in HSE06. The band gap in HSE06 is 2.65 eV, and without phonons nothing is absorbed between the two.", "The transition across r²SCAN+rVV10's least direct gap, at the zone-boundary point k = (0, 0, 0.5), is allowed: its Kane energy 2|p|²/m is 2.70 eV, as a mean over polarisations.", "Some polarisation reaches 1 per μm at 2.83 eV, and at 3.35 eV all of them do, a spread of 0.52 eV. The first polarisation lies nearly perpendicular to the ab plane and the last at 4° from a, 89° apart.", "Up to 10 eV, the mean ε₂, smoothed by 0.1 eV, has a peak of 9.9 at 5.6 eV.", "Sunlight (AM1.5G) offers 4.5 mA/cm² above the band gap of 2.65 eV, of which a film 500 nm thick on a mirror, with no reflection at its front, absorbs 2.3 by direct transitions. With only the radiative loss of a perfect absorber with that gap, a film's efficiency would be 5.0%."]}, "run_times": {"this_property": ["HSE06 single point with band energies (14 atoms, 30 k-points, bands at 4 k-points): 25 s on 16 vCPUs (Intel Xeon).", "r²SCAN+rVV10 single point with independent-particle optics (14 atoms, 48 k-points, 136 bands, k·p interpolation between the k-points): 1.9 min on 4 vCPUs (Intel Xeon).", "r²SCAN+rVV10 single point with independent-particle optics (14 atoms, 48 k-points, 1 k-point for the optics, 29 empty bands): 27 s on 4 vCPUs (Intel Xeon).", "Together these used 16 vCPU-minutes."]}}